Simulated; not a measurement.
{"what": "The passage of one H atom through hexagonal bilayer SiO₂ with no defect.", "series": ["Non-metal atoms through hexagonal bilayer SiO₂ with no defect (the atom changes)", "H atoms through openings in hexagonal bilayer SiO₂ (the opening changes)", "H atoms through sheets with no defect (the sheet changes)"], "method": "Plane-wave PAW DFT in VASP 6.6.1, with Gaussian smearing of 0.01 eV, and a correction of the energy for the cell's dipole. Structures, and every value that names no other method, are from r²SCAN+rVV10 on Γ alone, at its own lattice constant. Structures, paths and vibrations are on quicker settings (450 eV, coarser grids and softer datasets), and the values under energies are single points at 500 eV. At each minimum and top the next lower total moment was tried too. So was the next higher, if the free guest and the empty sheet have that much, if moments were opposed, or if the gap for turning a spin was under 1.2 eV. Where a low-lying state had two or more unpaired electrons on separate atoms, one start with those opposed was tried as well. The values of HSE06+D3(BJ), rev-vdW-DF2, RPBE+D3(0) are single points at those structures, from r²SCAN+rVV10's lowest spin state and any of another total within 0.4 eV, and not their own minima or saddles. D3 is added by the library dftd3, with no three-body term. The periodic cell is neutral, with one guest, and the sheet free-standing, with no substrate or field. Spin is collinear, with no spin–orbit coupling. Energies are static, with no zero-point or thermal terms, except where they say so.", "search": "The learned potential PET-MAD-S 1.6 proposed the structures: it dropped the atom on up to ten spots of each face (or of one, where they're alike) and put it at 16 random places in the sheet, all within 3.2 Å of the cell's middle, and relaxed 3 ways through, of which 2 had their minima relaxed in DFT. The minima and tops given here were then relaxed in r²SCAN+rVV10, with every atom free and the cell fixed, by our own optimiser. A hop's images were roughly relaxed across it, each with a spring to its proposed place, and its saddle was then converged with no spring. A saddle's order was tested only in the guest's own vibrations. The atom was also dropped on any of the usual sites that those lacked in r²SCAN+rVV10 itself, and straight over the potential's best landing if that lay within the sheet and no other drop had reached it. The potential disfavours an unbonded atom, so DFT also followed the way straight through the widest channel. The potential's ways were then considered only if that had a barrier of over 0.3 eV, and without their hops to or from minima over its top. The path is the lowest over all those hops, which may be joined through copies by symmetry. Hops that looked far lower than the highest weren't climbed. No path was tried on which the atom stays behind in place of one of the sheet's, or carries one away, so a lower route may exist.", "lab_check": "This kind missed its only measured barrier: r²SCAN+rVV10 gives 4.2 eV for H through flat graphene, four times the 1.0 eV that one lab infers for it (Sun et al., arXiv:1912.09220), perhaps of another process. H's binding to graphene is within 3% of a value inferred from its lifetime on graphite, and Si's bond in graphene's vacancy within 4% of its imaged length. Six of seven observed sites or moments are right. The exception is H on h-BN, which is seen on B in a thin film, and here rests unbonded. Nothing is checked for the chalcogenides, or for a barrier at a defect.", "known_errors": "The search can miss a lower path or minimum. Two random cases that were searched again, harder and from another seed, gave the same within 1 meV, which is too few to say how often. The cell's size is still untested for atoms. The other functionals are at the main one's lattice constant, so part of their spread is strain. In graphene and h-BN, RPBE gains about 0.8 eV for each Å by which the sheet's bonds lengthen in all, which can be most of a low barrier, and rev-vdW-DF2 a third of that. ", "definitions": "A minimum counts if the guest has pulled none of the sheet's atoms from its place, or else only where no other was found. A landing is the lowest such one that an atom dropped from that side relaxed into, which can lie within the sheet, or any lower one on the paths at over 2.6 Å from the middle on that side, if the way from there has the same top. A barrier is the path's top over that landing, so it leaves out the energy to get away again afterwards. The binding energy is the free atom's and the empty sheet's, less that of the deepest minimum that counts, which needn't lie on the path. A height is over the sheet's middle plane, as that lies about the atom.", "empty_sheet": {"cell": "Si28O56", "lattice_constant_A": 5.261, "faces_are_alike": true, "widest_straight_channel_radius_to_the_nuclei_A": 2.61, "cell_moment_muB": 0, "gap_between_the_cells_levels_at_Γ_eV": {"r²SCAN+rVV10": 6.09, "HSE06+D3(BJ)": 7.34}}, "free_atom_moment_muB": {"r²SCAN+rVV10": 1.0, "HSE06+D3(BJ)": 1.0, "rev-vdW-DF2": 1.0, "RPBE+D3(0)": 1.0}, "energies": {"barrier_from_above_eV": {"r²SCAN+rVV10": 0.03, "HSE06+D3(BJ)": 0.08, "rev-vdW-DF2": 0.05, "RPBE+D3(0)": 0.05}, "binding_energy_eV": {"r²SCAN+rVV10": 0.2, "HSE06+D3(BJ)": 0.1, "rev-vdW-DF2": 0.16, "RPBE+D3(0)": 0.12}, "top_over_the_free_atom_eV": {"r²SCAN+rVV10": -0.05, "HSE06+D3(BJ)": 0.05, "rev-vdW-DF2": -0.02, "RPBE+D3(0)": 0.01}, "top_over_the_deepest_minimum_eV": {"r²SCAN+rVV10": 0.15, "HSE06+D3(BJ)": 0.15, "rev-vdW-DF2": 0.14, "RPBE+D3(0)": 0.13}, "deepest_minimum_over_half_a_molecule_of_H₂_eV": {"r²SCAN+rVV10": 2.13, "HSE06+D3(BJ)": 2.16, "rev-vdW-DF2": 2.26, "RPBE+D3(0)": 2.16}, "top_over_half_a_molecule_of_H₂_eV": {"r²SCAN+rVV10": 2.28, "HSE06+D3(BJ)": 2.31, "rev-vdW-DF2": 2.4, "RPBE+D3(0)": 2.29}}, "agreement": {"barrier_from_above": "The 4 functionals span 0.050 eV (167% of r²SCAN+rVV10's value), and agree on the sign.", "binding_energy": "The 4 functionals span 0.10 eV (50% of r²SCAN+rVV10's value), and agree on the sign.", "top_over_the_free_atom": "The 4 functionals span 0.10 eV (200% of r²SCAN+rVV10's value), and differ in sign."}, "the_guest's_vibrations_per_cm": {"about": "Harmonic, and negative where imaginary. The sheet is held still, so the top's lowest, which is taken as the one along the path, can be real. Those under about 100, or 200 for H, are within the noise.", "at_the_landing_from_above": [-151, 88, 184], "at_the_top": [-274, 401, 418]}, "what_zero_point_energy_would_add_to_the_barrier_eV": 0.02, "landing_from_above": {"height_A": 3.58, "nearest_neighbours_A": {"O": [2.92, 2.93, 2.98, 3.02, 3.06, 3.07], "Si": [3.56, 3.57, 3.61]}, "moment_in_the_guest's_paw_sphere_muB": 0.38, "guest_bader_charge_e": 0.01, "largest_move_of_a_sheet_atom_A": 0.03, "cell_moment_muB": {"r²SCAN+rVV10": 1.0, "HSE06+D3(BJ)": 1.0, "rev-vdW-DF2": 1.0, "RPBE+D3(0)": 1.0}, "gap_between_the_cells_levels_at_Γ_eV": {"r²SCAN+rVV10": 5.0, "HSE06+D3(BJ)": 6.43}}, "deepest_minimum": {"height_A": 0.03, "nearest_neighbours_A": {"O": [3.03, 3.04, 3.04, 3.05, 3.05, 3.05], "Si": [3.42, 3.42, 3.42, 3.43, 3.43, 3.44]}, "moment_in_the_guest's_paw_sphere_muB": 0.38, "guest_bader_charge_e": 0.01, "largest_move_of_a_sheet_atom_A": 0.03, "cell_moment_muB": {"r²SCAN+rVV10": 1.0, "HSE06+D3(BJ)": 1.0, "rev-vdW-DF2": 1.0, "RPBE+D3(0)": 1.0}, "gap_between_the_cells_levels_at_Γ_eV": {"r²SCAN+rVV10": 3.92, "HSE06+D3(BJ)": 6.22}}, "top_of_the_path": {"height_A": 2.5, "nearest_neighbours_A": {"O": [2.65, 2.66, 2.66, 2.67, 2.67, 2.68], "Si": [3.15, 3.16, 3.17, 3.17, 3.18, 3.18]}, "moment_in_the_guest's_paw_sphere_muB": 0.38, "guest_bader_charge_e": 0.01, "largest_move_of_a_sheet_atom_A": 0.03, "cell_moment_muB": {"r²SCAN+rVV10": 1.0, "HSE06+D3(BJ)": 1.0, "rev-vdW-DF2": 1.0, "RPBE+D3(0)": 1.0}, "gap_between_the_cells_levels_at_Γ_eV": {"r²SCAN+rVV10": 4.56, "HSE06+D3(BJ)": 6.07}, "energy_of_deforming_the_sheet_alone_eV": 0.0}, "held_in_the_widest_channel": {"about": "In r²SCAN+rVV10 on the quicker settings, with the atom held at the height at which that is narrowest, and all else roughly relaxed on a spring. It needn't be a minimum or a saddle.", "over_the_free_atom_eV": -0.1}, "path": {"about": "From above to below, in r²SCAN+rVV10 on the quicker settings. Energies count from the landing from above, and the images' include the smearing's entropy. Images are only roughly relaxed, on springs, and can lie a few per cent over a saddle. Of two humps in a hop that mirror each other only one was climbed.", "steps": [{"minimum_eV": 0.0, "height_A": 3.58, "nearest_neighbours_A": {"O": [2.92, 2.93, 2.98, 3.02, 3.06, 3.07], "Si": [3.56, 3.57, 3.61]}}, {"hop": "climbed", "top_eV": 0.03, "images_height_A": [3.58, 3.14, 2.5, 2.09, 1.57, 1.05, 0.52, 0.0, -0.52, -1.04, -1.57, -2.09, -2.61, -3.14, -3.58], "images_eV": [0.0, 0.01, 0.03, 0.02, -0.03, -0.08, -0.11, -0.12, -0.11, -0.08, -0.03, 0.01, 0.03, 0.01, 0.0], "images_cell_moment_muB": [1.0, 1.0, 1.0, 1.0, 1.0, 1.0, 1.0, 1.0, 1.0, 1.0, 1.0, 1.0, 1.0, 1.0, 1.0], "its_dips_relaxed": [{"minimum_eV": -0.12, "height_A": 0.03, "nearest_neighbours_A": {"O": [3.03, 3.04, 3.04, 3.05, 3.05, 3.05], "Si": [3.42, 3.42, 3.42, 3.43, 3.43, 3.44]}}]}, {"minimum_eV": 0.0, "height_A": -3.58, "nearest_neighbours_A": {"O": [2.92, 2.93, 2.98, 3.02, 3.06, 3.07], "Si": [3.56, 3.57, 3.61]}}]}, "structures": {"about": "Cartesian positions in Å, from r²SCAN+rVV10, of the guest and then of 24 of the sheet's atoms about its way.", "cell": [[13.154, 4.557, 0.0], [-10.523, 9.113, 0.0], [0.0, 0.0, 18.0]], "empty": ["Si 2.63 1.52 1.61", "O 2.63 1.52 0.00", "Si 2.63 1.52 -1.61", "O 1.33 2.30 2.15", "O 1.30 2.26 -2.15", "O 2.61 0.00 2.15", "O 2.65 0.00 -2.15", "O -1.30 2.26 2.15", "O -1.33 2.30 -2.15", "Si -2.63 -1.52 1.61", "O -2.63 -1.52 0.00", "Si -2.63 -1.52 -1.61", "Si 0.00 -3.04 1.61", "O 0.00 -3.04 0.00", "Si 0.00 -3.04 -1.61", "O -1.30 -2.26 2.15", "O -1.33 -2.30 -2.15", "O -2.65 0.00 2.15", "O -2.61 0.00 -2.15", "Si 2.63 -1.52 1.61", "O 2.63 -1.52 0.00", "Si 2.63 -1.52 -1.61", "O 1.33 -2.30 2.15", "O 1.30 -2.26 -2.15"], "landing_from_above": ["H 0.04 -0.05 3.58", "Si 2.63 1.52 1.61", "O 2.63 1.52 0.00", "Si 2.63 1.52 -1.61", "O 1.34 2.32 2.15", "O 1.30 2.26 -2.15", "O 2.59 0.00 2.15", "O 2.65 0.00 -2.15", "O -1.29 2.24 2.15", "O -1.33 2.30 -2.15", "Si -2.63 -1.52 1.61", "O -2.63 -1.52 0.00", "Si -2.63 -1.52 -1.61", "Si 0.00 -3.04 1.61", "O 0.00 -3.04 0.00", "Si 0.00 -3.04 -1.61", "O -1.29 -2.24 2.15", "O -1.33 -2.30 -2.15", "O -2.68 0.00 2.15", "O -2.61 0.00 -2.15", "Si 2.63 -1.52 1.61", "O 2.63 -1.52 0.00", "Si 2.63 -1.52 -1.61", "O 1.34 -2.32 2.15", "O 1.31 -2.26 -2.15"], "deepest_minimum": ["H 0.01 0.01 0.03", "Si 2.63 1.52 1.61", "O 2.63 1.52 0.00", "Si 2.63 1.52 -1.61", "O 1.33 2.30 2.15", "O 1.32 2.28 -2.15", "O 2.60 0.00 2.15", "O 2.63 0.00 -2.15", "O -1.30 2.26 2.15", "O -1.31 2.27 -2.15", "Si -2.63 -1.52 1.61", "O -2.63 -1.52 0.00", "Si -2.63 -1.52 -1.61", "Si 0.00 -3.04 1.61", "O 0.00 -3.04 0.00", "Si 0.00 -3.04 -1.61", "O -1.30 -2.26 2.15", "O -1.31 -2.27 -2.15", "O -2.66 0.00 2.15", "O -2.63 0.00 -2.15", "Si 2.63 -1.52 1.61", "O 2.63 -1.52 0.00", "Si 2.63 -1.52 -1.61", "O 1.33 -2.30 2.15", "O 1.32 -2.28 -2.15"], "top_of_the_path": ["H 0.01 -0.01 2.51", "Si 2.63 1.52 1.61", "O 2.63 1.52 0.00", "Si 2.63 1.52 -1.61", "O 1.32 2.29 2.15", "O 1.29 2.24 -2.15", "O 2.64 0.00 2.15", "O 2.68 0.00 -2.15", "O -1.32 2.29 2.15", "O -1.34 2.32 -2.15", "Si -2.63 -1.52 1.61", "O -2.63 -1.52 0.00", "Si -2.63 -1.52 -1.61", "Si 0.00 -3.04 1.61", "O 0.00 -3.04 0.00", "Si 0.00 -3.04 -1.61", "O -1.32 -2.29 2.15", "O -1.34 -2.32 -2.15", "O -2.64 0.00 2.15", "O -2.59 0.00 -2.15", "Si 2.63 -1.52 1.61", "O 2.63 -1.52 0.00", "Si 2.63 -1.52 -1.61", "O 1.32 -2.29 2.15", "O 1.29 -2.24 -2.15"]}, "run_times": ["r²SCAN+rVV10 relaxations of the perfect sheet's unit in VASP, at eight lattice constants (12 atoms): 2,775 s on 8 vCPUs (AMD EPYC).", "r²SCAN+rVV10 relaxation in VASP, with any trials of other spin states, 9 runs (84 to 85 atoms): 562 to 7,426 s each on 16 vCPUs (AMD EPYC, Intel Xeon).", "a search for resting places and paths, by the learned potential PET-MAD-S 1.6 (85 atoms): 827 s on 8 vCPUs (AMD EPYC).", "r²SCAN+rVV10 relaxation of one image across its path, in VASP, 14 runs (85 atoms): 440 to 1,218 s each on 16 vCPUs (AMD EPYC, Intel Xeon).", "r²SCAN+rVV10 search for a saddle in VASP, with the guest's vibrations and any trials of other spin states there (85 atoms): 2,705 s on 16 vCPUs (Intel Xeon).", "single points in VASP, with any trials of other spin states, by r²SCAN+rVV10, rev-vdW-DF2, RPBE+D3(0), 4 runs (84 to 85 atoms): 644 to 1,908 s each on 16 vCPUs (AMD EPYC).", "single points in VASP, with any trials of other spin states, by r²SCAN+rVV10, HSE06+D3(BJ), 4 runs (84 to 85 atoms): 429 to 1,772 s each on 32 vCPUs (AMD EPYC, Intel Xeon).", "single points in VASP, with any trials of other spin states, by r²SCAN+rVV10 (84 atoms): 290 s on 16 vCPUs (AMD EPYC).", "the guest's vibrations by finite differences, in r²SCAN+rVV10, in VASP (85 atoms): 1,107 s on 16 vCPUs (AMD EPYC).", "single points in VASP, with any trials of other spin states, by r²SCAN+rVV10, rev-vdW-DF2, RPBE+D3(0), 2 runs (1 to 2 atoms): 138 to 383 s each on 8 vCPUs (AMD EPYC, Intel Xeon).", "single points in VASP, with any trials of other spin states, by r²SCAN+rVV10, HSE06+D3(BJ), 2 runs (1 to 2 atoms): 140 to 222 s each on 8 vCPUs (AMD EPYC).", "single points in VASP, with any trials of other spin states, by r²SCAN+rVV10 (1 atoms): 94 s on 8 vCPUs (AMD EPYC).", "r²SCAN+rVV10 relaxation in VASP, with any trials of other spin states (2 atoms): 126 s on 8 vCPUs (AMD EPYC)."]}